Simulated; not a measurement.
{"formula": "Co3Rh", "space_group": "Pm-3m", "property": "electric field gradients and quadrupole couplings", "method": {"name": "r²SCAN", "program": "dft", "known_error": "In our tests on 74 crystals, none a known magnet or with a U, 83 quadrupole couplings lay typically 10% from the measured ones, but small ones can be far off, and in four salts with nearly degenerate d orbitals Fe's Mössbauer splittings were mostly 1.6 to 3 times too large."}, "notes": ["The gradients are for atoms at rest. Vzz is the tensor's principal value of largest size. A coupling is the size of eQVzz/h, for the isotope's tabulated quadrupole moment Q (Stone, IAEA, INDC(NDS)-0833, 2021).", "The gradients are those of the magnetic state, whose order, uneven filling of the orbitals or slight distortion can give a site a gradient or an asymmetry that the structure's symmetry forbids. Where it makes a site's atoms differ, the largest is given. An NQR line leaves out the hyperfine field of that order, which would split it.", "The remaining notes are on the crystal's structure and ground state.", "r²SCAN puts the magnetic metals Cr, Fe and Co too low in energy beside many of their compounds, so one that has been made can seem unstable, most of all where that element is among its competing phases.", "r²SCAN can give a metal moments that are too large, or that the real one lacks, and can choose the wrong order."], "caution": "The crystal's structure or ground state is in some doubt; see the notes after the results.", "values": {"sites": {"Co": {"Vzz_1e21_V_per_m2": 0.12, "asymmetry": 0.0, "Vzz_axis": "along ⟨100⟩", "isotope": "59Co", "quadrupole_coupling_size_MHz": 1.21, "highest_NQR_line_MHz": 0.259}, "Rh": {"Vzz_1e21_V_per_m2": 0.0}}}, "structure": {"cell": {"a": 3.623}, "sites": [["Co", "3c", 0, 0.5, 0.5], ["Rh", "1a", 0, 0, 0]], "relaxed_in": "r²SCAN", "starting_structure": "a calculated one from the Open Quantum Materials Database"}, "ground_state": {"method": "r²SCAN", "program": "dft", "energy_above_hull_meV_per_atom": 18, "magnetic_order": "ferromagnetic"}, "notes_on_the_results": {"notes": ["Among the atoms of Co, Vzz lies along 3 different directions.", "By Löwdin's projections, Co's d orbitals hold 7.67 electrons, and dxy + dx²−y² − (dxz + dyz)/2 − dz² is −0.09, with z along the axis of Vzz. These counts move charge from anions to cations, so they compare only between sites with like neighbours, and to about 0.03 electron. A positive imbalance makes Vzz more positive, but uneven p orbitals, which aren't counted, often outweigh it.", "The remaining notes are on the crystal's structure and ground state.", "The ground state leaves out spin–orbit coupling, which is strong on Rh, and can change or remove the moments, and with them the order and any gap."]}, "run_times": {"this_property": ["r²SCAN single point with electric field gradients (4 atoms, 21,296 k-points, spin-polarised): 37 s on 16 vCPUs (AMD EPYC).", "r²SCAN single point with electric field gradients (4 atoms, 8,788 k-points, spin-polarised): 57 s on 4 vCPUs (AMD EPYC).", "r²SCAN single point (4 atoms, 4,394 k-points, spin-polarised): 46 s on 4 vCPUs (AMD EPYC).", "Together these used 17 vCPU-minutes."]}}